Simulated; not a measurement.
{"formula": "Er3Cu4Sn4", "space_group": "C2/m", "property": "plasma frequency and Fermi velocity", "method": {"name": "r²SCAN", "program": "Our DFT code and BoltzTraP2 26.3.1", "known_error": "In our tests on 28 metals, its plasma frequencies missed the measured ones by 13% in the median and were mostly too high, most of all in the magnets Fe and FeSn, at 1.7 and 2.6 times the measured."}, "notes": ["BoltzTraP2 interpolated the bands from 783 irreducible k-points. The sums over the Fermi surface are at 300 K, without spin–orbit coupling. The plasma frequency is Drude's, unscreened. All electrons are taken to have one mean free path λ, which isn't calculated. Correlations that make electrons heavier are left out.", "The remaining notes are on the crystal's structure and ground state.", "Er is calculated as trivalent, with its 4f electrons held in the core, so their moment and levels are left out. Its PAW file is pslibrary's, regenerated with an added f projector that was set by agreement with VASP.", "r²SCAN puts grey tin, the reference for Sn, about 0.1 eV per atom too far below white tin, the metal (against the real difference in Mehl et al., arXiv:2010.07168). So a metal's formation energy can be about 0.1 eV too high for each Sn atom, as our fit to measured intermetallics also finds, with a wide scatter. That changes its energy above the hull only where elemental Sn is a competing phase.", "The ground state's values with spin–orbit coupling are our DFT code's without it, plus the changes that VASP finds in r²SCAN, since our DFT code can't add it with our PAW files that hold 4f electrons in the core."], "structure": {"cell": {"a": 16.008, "b": 4.399, "c": 6.91, "beta": 114.83}, "sites": [["Er", "2a", 0, 0, 0], ["Er", "4i", 0.1306, 0, 0.6464], ["Cu", "4i", 0.3151, 0, 0.6204], ["Cu", "4i", 0.3423, 0, 0.0207], ["Sn", "4i", 0.2173, 0, 0.1983], ["Sn", "4i", 0.4892, 0, 0.6923]], "relaxed_in": "r²SCAN", "starting_structure": "a calculated one from the Materials Project"}, "values": {"plasma_frequency_eV": 3.16, "rms_fermi_velocity_1e5_m_per_s": 6.1, "resistivity_times_mean_free_path_1e-16_ohm_m2": 32.4, "lowest_plasma_frequency_eV": 2.49, "highest_plasma_frequency_eV": 3.85, "resistivity_times_mean_free_path_along_best_axis_1e-16_ohm_m2": 23.4, "resistivity_times_mean_free_path_along_worst_axis_1e-16_ohm_m2": 48.4}, "ground_state": {"method": "r²SCAN", "program": "our DFT code", "energy_above_hull_meV_per_atom": 17, "magnetic_order_without_4f_moments": "none"}, "notes_on_the_results": {"notes": ["The plasma frequency is 3.85 eV along b, 2.98 at 6° from the normal to the ab plane and 2.49 at 6° from a, with a root mean square of 3.16. On their own k-mesh, these sums have 0.21 states per eV and atom at the Fermi level.", "The resistivity times λ is 23.4 × 10⁻¹⁶ Ω m² along b, 34.3 at 10° from the normal to the ab plane and 48.4 at 10° from a, with a harmonic mean of 32.4."]}, "run_times": {"this_property": ["Our DFT code, r²SCAN single point with band energies, 5 runs (11 atoms, 192 k-points): from 17 s (bands at 112 k-points) to 30 s (bands at 320 k-points) on 16 vCPUs (AMD EPYC), summing to 2.0 min.", "BoltzTraP2, band interpolation and Boltzmann transport, 3 runs (11 atoms, 4 bands): from 6 s (783 irreducible k-points) to 9 s (282 irreducible k-points) on 4 vCPUs (Intel Xeon), summing to 22 s.", "Together these used 34 vCPU-minutes."]}}